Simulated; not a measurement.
{"formula": "CdZnSe2", "space_group": "P-4m2", "property": "point defect", "of": {"defect": "In on Cd's site"}, "method": {"name": "HSE06 supercell at one k-point, with the atoms held where r²SCAN+rVV10 left them after a search in PBEsol, and corrected for its size", "program": "VASP 6.6.1, with our DFT code for the band gap and the permittivities, and pydefect 0.10.1 for the correction", "known_error": "Twenty donors' levels were 0.13 eV from measured ones on average, but the eight deeper than 0.1 eV were 0.3 off and the worst 1.2."}, "notes": ["Charges from +1 to −1 were calculated, in a supercell of 48 atoms whose images lie 11.0 Å apart. There, at one mean-value k-point, away from Γ, VASP relaxed ten defect structures with PBEsol, and then, with r²SCAN+rVV10, the best at each charge that the defect held. A relaxation stops, often at its first step in the second functional, once it is predicted to gain under 4 meV more in the first or 8 meV in the second, and that gain is counted. One that runs out of steps may have up to 50 meV left. The size correction (after Kumagai and Oba) uses a static permittivity of 9.6 to 9.8 by axis.", "Only the nearest neighbours are listed, so longer bonds may be left out.", "A shallow level's depth isn't the hybrid's own, since the model takes its mass and permittivity from the study in r²SCAN.", "The remaining notes are on the crystal's structure and ground state.", "The gap in r²SCAN+rVV10 is typically 20 to 30% too narrow, by our tests."], "structure": {"cell": {"a": 4.125, "c": 5.939}, "sites": [["Cd", "1a", 0, 0, 0], ["Zn", "1c", 0.5, 0.5, 0.5], ["Se", "2g", 0, 0.5, 0.2739]], "relaxed_in": "r²SCAN+rVV10", "starting_structure": "a calculated one from the Materials Project"}, "values": {"host_band_gap_eV": 1.84, "stable_charges": [1, 0], "transition_levels": [{"charges": "+1/0", "above_valence_band_eV": 1.82, "below_conduction_band_eV": 0.02, "kind": "shallow donor"}]}, "ground_state": {"method": "r²SCAN+rVV10", "program": "our DFT code", "energy_above_hull_meV_per_atom": 14, "magnetic_order": "none"}, "notes_on_the_results": {"notes": ["VASP then ran HSE06 on two of the defect's structures and on the perfect cell, with the atoms held. Those are the states that were stable in r²SCAN or might become so, and the hybrid hasn't tested any other charge. The valence-band top is the perfect cell's highest level, moved by r²SCAN's step from its k-point to the true top, and the gap of 1.8 eV is HSE06's by our DFT code.", "As the Fermi level rises through the gap, the defect's charge goes from +1 to 0. (+1/0) is shallow: no deeper state of its electron was found, and a hydrogen-like model with a calculated band mass of 0.12 free-electron masses binds it by roughly 0.018 eV. No negative state was found to be stable in the gap.", "Counting from the valence-band top, the study from r²SCAN+rVV10's energies, in the same gap, has (+1/0) shallow, about 0.018 eV from the conduction-band bottom by a hydrogen-like model.", "At a charge of +1, it has 4 Se at 2.58 Å, where Cd had 4 Se at 2.63 Å.", "The remaining notes are on the crystal's structure and ground state.", "Another structure of this formula, one built by analogy in space group I-42d, lies 10 meV per atom below the crystal."]}, "run_times": {"this_property": ["Our DFT code, r²SCAN single point, 2 runs (4 atoms): 8 s (96 k-points) and 8 s (392 k-points) on 4 vCPUs (AMD EPYC).", "Our DFT code, r²SCAN single point with band energies, 3 runs (4 atoms): from 6 s (96 k-points, bands at 3 k-points) to 13 s (245 k-points, bands at 4 k-points) on 4 vCPUs, summing to 28 s.", "Our DFT code, HSE06 single point (4 atoms, 245 k-points): 20 s on 16 vCPUs (AMD EPYC).", "Our DFT code, r²SCAN DFPT Γ-point phonons, permittivity and Born charges with their ground state (4 atoms, 216 k-points, 1,000-point k-mesh for the density and further k-points of its own for the field's response): 3.3 min on 4 vCPUs (Intel Xeon).", "pydefect, finite-size charge corrections, 15 runs: 2 to 3 s each on 4 vCPUs (AMD EPYC), summing to 37 s.", "Its runs, timed or not, include those on the perfect crystal, and the semilocal search for the defect's structures."]}}